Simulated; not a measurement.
{"formula": "LaMgNiAl", "space_group": "Cmc2_1", "property": "orbital make-up of the electronic states", "method": {"name": "r²SCAN, with Löwdin's projections of the states", "program": "our DFT code", "known_error": "In our tests on 61 crystals, our DFT code and VASP agreed within 0.05 eV on a centre and 1 point on a share nine times in ten, but another choice of orbitals often changes a share by 10 to 60% of itself, and typically moves a centre by 0.1 eV, or by 0.3 for an early metal's d and 0.7 for a metal's p."}, "notes": ["Our DFT code projects the states on free atoms' orbitals, made orthogonal by Löwdin's method, and our own script averages over energy, so counts and shares are approximate.", "A shell's centre is the mean energy of the middle 80% of its filled states, over all its element's atoms, and its marks are the means around their 10% and 90% points. Its count includes its share of the bonds, so a formally empty shell has one too.", "Energies are from the Fermi level, and states are counted down to −12 eV, or −17 for La 5d and Al 3p. A shell may have gaps between its marks, so its centre is a mean and needn't be a level. Weight in a distant band can pull a mark far out, and the centre too.", "Densities of states are of both spins, and are converged to about 5%, except beside narrow peaks and in dips. Those at the Fermi level are averaged over about 0.1 eV, so beside a steep edge they take in its tail.", "The rest of the states lies in shells that aren't named, such as most elements' outer s, or in no orbital, as between the atoms. Most metals' empty p shells aren't projected on, so their neighbours' counts and shares take in part of that weight.", "The d shell of La is wide enough to take in part of the neighbours' states, so its weight in the filled states and at the Fermi level can be too high.", "The f shell of La is empty in the free atom, so its count is mixed in from other states, and its weight in the filled states and at the Fermi level depends much on the projection."], "structure": {"cell": {"a": 4.409, "b": 9.835, "c": 7.514}, "sites": [["La", "4a", 0, 0.0521, 0], ["Mg", "4a", 0, 0.3413, 0.1872], ["Ni", "4a", 0, 0.212, 0.4896], ["Al", "4a", 0, 0.3369, 0.7957]], "relaxed_in": "r²SCAN", "starting_structure": "a calculated one from the Open Quantum Materials Database"}, "values": {"filled_shells": {"La 5d": {"electrons_per_atom": 2.6, "centre_eV": -2.3, "lower_mark_eV": -5.0, "upper_mark_eV": -0.5}, "La 4f": {"electrons_per_atom": 0.2, "centre_eV": -1.57, "lower_mark_eV": -3.0, "upper_mark_eV": -0.4}, "Ni 3d": {"electrons_per_atom": 8.9, "centre_eV": -2.05, "lower_mark_eV": -2.7, "upper_mark_eV": -1.2}, "Al 3p": {"electrons_per_atom": 2.6, "centre_eV": -2.24, "lower_mark_eV": -4.3, "upper_mark_eV": -0.6}}, "states_at_the_fermi_level_per_eV_per_atom": 0.36, "mean_states_per_eV_per_atom_in_ranges_from_the_fermi_level": {"−1.5 to 0 eV": 0.63, "−0.3 to 0 eV": 0.34, "0 to 0.3 eV": 0.41, "0 to 1.5 eV": 0.65}, "shares_at_the_fermi_level_percent": {"La 5d": 43, "Al 3p": 19, "Ni 3d": 15, "La 4f": 3, "the rest": 20}, "states_at_the_fermi_level_per_eV_per_atom_of_its_element": {"La 5d": 0.61, "La 4f": 0.05, "Ni 3d": 0.21, "Al 3p": 0.27}}, "ground_state": {"method": "r²SCAN", "program": "our DFT code", "energy_above_hull_meV_per_atom": 27, "magnetic_order": "none"}, "notes_on_the_results": {"notes": ["Within 1.5 eV of the Fermi level the density of states, per eV and atom and averaged over about 0.1 eV, is highest (1.05) at +1.30 eV. Within 1.5 eV of the Fermi level it is lowest (0.30) at +0.95 eV."]}, "run_times": {"this_property": ["Our DFT code, r²SCAN single point with density of states (8 atoms, 405 k-points, 2,304-point k-mesh for the density of states): 30 s on 16 vCPUs (AMD EPYC)."]}}